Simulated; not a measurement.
{"formula": "Cr3S4", "space_group": "Fd-3m", "property": "electric field gradients and quadrupole couplings", "method": {"name": "r²SCAN", "program": "dft", "known_error": "In our tests on 74 crystals, none a known magnet or with a U, 83 quadrupole couplings lay typically 10% from the measured ones, but small ones can be far off, and in four salts with nearly degenerate d orbitals Fe's Mössbauer splittings were mostly 1.6 to 3 times too large."}, "notes": ["The gradients are for atoms at rest. Vzz is the tensor's principal value of largest size. A coupling is the size of eQVzz/h, for the isotope's tabulated quadrupole moment Q (Stone, IAEA, INDC(NDS)-0833, 2021). A site's number counts its element's sites in the structure's order.", "The gradients are those of the magnetic state, whose order, uneven filling of the orbitals or slight distortion can give a site a gradient or an asymmetry that the structure's symmetry forbids. Where it makes a site's atoms differ, the largest is given. An NQR line leaves out the hyperfine field of that order, which would split it.", "The remaining notes are on the crystal's structure and ground state.", "Without a U, r²SCAN can turn an insulating sulfide or selenide with moments into a metal, as r²SCAN did GaV₄S₈ in our tests, though most such metals had no gap in HSE06 either.", "r²SCAN can give a metal moments that are too large, or that the real one lacks, and can choose the wrong order.", "r²SCAN's large moments on Cr made several metals' volumes over 5% too large in our tests."], "caution": "The crystal's structure or ground state is in some doubt; see the notes after the results.", "structure": {"origin_choice": 2, "cell": {"a": 10.061}, "sites": [["Cr", "8a", 0.125, 0.125, 0.125], ["Cr", "16d", 0.5, 0.5, 0.5], ["S", "32e", 0.2596, 0.2596, 0.2596]], "relaxed_in": "r²SCAN", "starting_structure": "a calculated one from the Open Quantum Materials Database"}, "values": {"sites": {"Cr1": {"Vzz_1e21_V_per_m2": 0.0}, "Cr2": {"Vzz_1e21_V_per_m2": -0.98, "asymmetry": 0.0, "isotope": "53Cr", "quadrupole_coupling_size_MHz": 3.57, "highest_NQR_line_MHz": 1.79}, "S": {"Vzz_1e21_V_per_m2": 0.78, "asymmetry": 0.0, "Vzz_axis": "along ⟨111⟩ (towards a neighbouring Cr)", "isotope": "33S", "quadrupole_coupling_size_MHz": 1.3, "highest_NQR_line_MHz": 0.652}}}, "ground_state": {"method": "r²SCAN", "program": "dft", "energy_above_hull_meV_per_atom": 24, "magnetic_order": "ferromagnetic"}, "notes_on_the_results": {"notes": ["Among the atoms of S, Vzz lies along 4 different directions.", "By Löwdin's projections, S's p orbital along the axis of Vzz holds 1.57 electrons, and the two across it 1.59 each on average. These counts move charge from anions to cations, so they compare only between sites with like neighbours, and to about 0.03 electron. In our tests an imbalance of under 0.2 electron followed the gradient poorly.", "At Cr2, a coarser mesh of k-points may change the gradient by up to a quarter, or by 0.04 × 10²¹ V/m² where it is small.", "The remaining notes are on the crystal's structure and ground state.", "The crystal lies 24 meV per atom above another structure of this formula, one from the Materials Project in space group C2/m.", "The Cr ions lie on a symmetry axis and, by a rough count from the net moment, may have their d level partly filled, and no run started from a Jahn–Teller distortion that alternates from ion to ion. So r²SCAN could have missed a gap that needs such a distortion, or an order of the orbitals or charges."]}, "run_times": {"this_property": ["r²SCAN single point with electric field gradients (14 atoms, 9×9×9 k-mesh, spin-polarised): 17 s on 16 vCPUs (AMD EPYC).", "r²SCAN single point with electric field gradients (14 atoms, 7×7×7 k-mesh, spin-polarised): 47 s on 4 vCPUs (AMD EPYC).", "r²SCAN single point (14 atoms, 7×7×7 k-mesh, spin-polarised): 52 s on 4 vCPUs (AMD EPYC).", "Together these used 11 vCPU-minutes."]}}